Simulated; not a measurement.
{"formula": "Zr2MnRh", "space_group": "P4/mmm", "property": "magnetic ordering temperature, exchange couplings and magnons", "method": {"name": "r²SCAN linear response, with a classical Monte Carlo", "program": "The DFT code and UppASD 6.0.2"}, "notes": ["The spins are turned slightly, with all the electrons free to relax, and the energy is mapped on E = −Σ J e·e over pairs of unit vectors, so a positive J favours parallel spins.", "The model leaves out anisotropy, which can hold a collinear order against a small gain.", "The Curie–Weiss temperature is much rougher than an ordering temperature, and can have the wrong sign where couplings compete.", "A coupling's neighbours are the number of such pairs that an atom of its first site has, on average.", "The remaining notes are on the crystal's structure and ground state.", "r²SCAN can give a metal moments that are too large, or that the real one lacks, and can choose the wrong order."], "caution": "Some of these results are doubtful; see the notes after them.", "values": {"curie_temperature_K": null, "mean_field_temperature_K": null, "curie_weiss_temperature_K": 995, "model_keeps_the_order": false, "magnon_bandwidth_meV": null, "mean_spins_with_what_they_induce_μB": {"Mn": 2.08}, "chief_couplings": [{"pair": "Mn–Mn", "distance_Å": 3.22, "neighbours": 2, "J_meV": 68.6}, {"pair": "Mn–Mn", "distance_Å": 4.7, "neighbours": 4, "J_meV": 13.0}, {"pair": "Mn–Mn", "distance_Å": 5.7, "neighbours": 8, "J_meV": -5.9}, {"pair": "Mn–Mn", "distance_Å": 6.45, "neighbours": 2, "J_meV": 15.2}, {"pair": "Mn–Mn", "distance_Å": 6.65, "neighbours": 4, "J_meV": 26.5}, {"pair": "Mn–Mn", "distance_Å": 11.0, "neighbours": 16, "J_meV": -1.2}]}, "structure": {"cell": {"a": 4.703, "c": 3.225}, "sites": [["Zr", "2e", 0, 0.5, 0.5], ["Mn", "1a", 0, 0, 0], ["Rh", "1c", 0.5, 0.5, 0]], "relaxed_in": "r²SCAN", "starting_structure": "a calculated one from the Alexandria database"}, "ground_state": {"method": "r²SCAN", "program": "dft", "energy_above_hull_meV_per_atom": 108, "magnetic_order": "ferromagnetic", "kind_of_order_is_decided_in_this_method": false}, "notes_on_the_results": {"notes": ["In this calculation it is a metal. The moments on Zr (0.54 μB) and Rh (0.18 μB) count as induced, and not as spins. Induced moments are by Hirshfeld's partitioning.", "All of one atom's couplings add up to: Mn +257 meV. The model fades them out between 12 and 24 Å, and each sum is of the faded ones, though the chief couplings are given whole.", "Cooled in UppASD, the model ends in another collinear order, 14 meV per spin below this order. That gain is 9.7% of the cooled state's energy. In that state the Mn–Mn pairs at 4.70 Å that are parallel in this order have a mean cosine of −1.00, and the Mn–Mn pairs at 5.70 Å that are parallel in this order have a mean cosine of −1.00.", "In a classical Monte Carlo (UppASD) the cooled state orders at 823 K, against 1100 K in mean field. Since that state isn't the collinear order that was calculated, neither of its temperatures is given as a value. Couplings from small turns may not hold so far from the calculated order, so they suggest only that turning some spins would lower it.", "The response is on a k-mesh of 1,458 points, with a smearing of 0.1 eV.", "A metal's distant couplings converge slowly. In our test on 142 metals of up to 16 atoms, by the force theorem, a k-mesh 1.5 times as fine, with the couplings faded out by 36 Å, changed the mean-field temperature by a median 1%. It changed those stiffnesses and magnon speeds that we would give as values by a median 3%, and one in ten by over 14%, and it reversed the order's stability against small turns in 9 of the metals.", "The remaining notes are on the crystal's structure and ground state.", "The magnetic order is undecided, since the lowest states are too close to rank with confidence."]}, "run_times": {"this_property": ["r²SCAN single point (4 atoms, 192 k-points, spin-polarised, light settings): 8 s on 4 vCPUs (Intel Xeon).", "r²SCAN single point with exchange couplings (4 atoms, 1,458 k-points, spin-polarised): 6.3 min on 4 vCPUs (Intel Xeon).", "UppASD, classical Heisenberg Monte Carlo temperature scan with the model's ground state (1 spin and 407 couplings per cell, supercells of some thousands of spins): 8.2 min on 2 vCPUs (AMD EPYC).", "Together these used 42 vCPU-minutes."]}}